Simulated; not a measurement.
{"formula": "SrLaIn6", "space_group": "Pmm2", "property": "plasma frequency and Fermi velocity", "method": {"name": "r²SCAN", "program": "The DFT code and BoltzTraP2 26.3.1", "known_error": "In our tests on 28 metals, its plasma frequencies missed the measured ones by 13% in the median and were mostly too high, most of all in the magnets Fe and FeSn, at 1.7 and 2.6 times the measured."}, "notes": ["BoltzTraP2 interpolated the bands from 2700 irreducible k-points. The sums over the Fermi surface are at 300 K, without spin–orbit coupling. The plasma frequency is Drude's, unscreened. All electrons are taken to have one mean free path λ, which isn't calculated. Correlations that make electrons heavier are left out."], "structure": {"cell": {"a": 4.957, "b": 6.725, "c": 6.758}, "sites": [["Sr", "1a", 0, 0, 0], ["La", "1d", 0.5, 0.5, 0.2145], ["In", "1b", 0, 0.5, 0.8709], ["In", "1c", 0.5, 0, 0.3568], ["In", "2g", 0, 0.2648, 0.4626], ["In", "2h", 0.5, 0.2479, 0.7492]], "relaxed_in": "r²SCAN", "starting_structure": "a calculated one from the Alexandria database"}, "values": {"plasma_frequency_eV": 3.83, "rms_fermi_velocity_1e5_m_per_s": 6.21, "resistivity_times_mean_free_path_1e-16_ohm_m2": 22.7, "lowest_plasma_frequency_eV": 2.58, "highest_plasma_frequency_eV": 4.56, "resistivity_times_mean_free_path_along_best_axis_1e-16_ohm_m2": 17.4, "resistivity_times_mean_free_path_along_worst_axis_1e-16_ohm_m2": 40.8}, "ground_state": {"method": "r²SCAN", "program": "dft", "energy_above_hull_meV_per_atom": 61, "magnetic_order": "none"}, "notes_on_the_results": {"notes": ["The plasma frequency is 4.56 eV along b, 4.06 along a and 2.58 along c, with a root mean square of 3.83. On their own k-mesh, these sums have 0.41 states per eV and atom at the Fermi level.", "The resistivity times λ is 17.4 × 10⁻¹⁶ Ω m² along b, 19.9 along a and 40.8 along c, with a harmonic mean of 22.7."]}, "run_times": {"this_property": ["r²SCAN single point with band energies (8 atoms, 200 k-points, bands at 72 k-points): 51 s on 4 vCPUs (Intel Xeon).", "r²SCAN single point with band energies, 8 runs (8 atoms, 200 k-points): from 17 s (bands at 160 k-points) to 2.2 min (bands at 2,700 k-points) on 16 vCPUs (Intel Xeon), summing to 6.0 min.", "BoltzTraP2, band interpolation and Boltzmann transport, 5 runs (8 atoms, 6 bands): from 6 s (72 irreducible k-points) to 57 s (2,700 irreducible k-points) on 4 vCPUs (AMD EPYC), summing to 87 s.", "Together these used 1.8 vCPU-hours."]}}